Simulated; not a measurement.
{"formula": "PbAlO(BO3)", "space_group": "Pnma", "property": "electronic permittivity and Born charges", "method": {"name": "HSE06 perturbation theory, with the ions held, on the structure from r²SCAN", "program": "dft", "known_error": "In our tests of HSE06 on 19 crystals without moments, the electronic permittivity was typically 2% from the measured one, and at worst 35% too low."}, "notes": ["The indices and the reflectance, at normal incidence, hold well below the gap and above the vibrations, and the polarisability is by Clausius and Mossotti's relation. A single permittivity is a mean over directions, and the single index and the reflectance follow from the mean electronic permittivity. The principal indices are listed lowest first, and the birefringence is their spread.", "Tensors have x along a and y in the plane of a and b, and a Born tensor is that of the atom at its site's listed position, with a row for each direction of the field. An element's sites are numbered in the structure's order.", "The structure's stability wasn't tested in HSE06.", "The values leave out spin–orbit coupling.", "The remaining notes are on the crystal's structure and ground state.", "The gap in r²SCAN is typically 20 to 30% too narrow, by our tests.", "With spin–orbit coupling a gap in r²SCAN is usually too narrow, so it needn't be nearer the real one than the gap without."], "caution": "Some of these results are doubtful; see the notes after them.", "structure": {"cell": {"a": 7.026, "b": 5.747, "c": 8.044}, "sites": [["Pb", "4c", 0.0688, 0.25, 0.362], ["Al", "4a", 0, 0, 0], ["B", "4c", 0.271, 0.25, 0.7571], ["O", "4c", 0.1642, 0.25, 0.9005], ["O", "4c", 0.4022, 0.25, 0.3888], ["O", "8d", 0.1729, 0.5437, 0.1842]], "relaxed_in": "r²SCAN", "starting_structure": "a measured one from the Crystallography Open Database"}, "values": {"electronic_permittivity": 3.82, "refractive_index": 1.95, "principal_refractive_indices": [1.902, 1.957, 2.002], "birefringence": 0.1, "reflectance_below_the_gap": 0.104, "electronic_polarisability_Å3_per_formula_unit": 9.39, "electronic_permittivity_tensor": [[3.62, 0, 0], [0, 4.01, 0], [0, 0, 3.83]], "born_charges_e": [{"site": "Pb", "mean": 3.03, "tensor": [[3.56, 0, 0.48], [0, 2.61, 0], [0.19, 0, 2.9]]}, {"site": "Al", "mean": 3.13, "tensor": [[2.84, 0.1, -0.17], [0.1, 3.09, 0.04], [-0.02, 0.16, 3.47]]}, {"site": "B", "mean": 2.25, "tensor": [[1.39, 0, -1.15], [0, 3.41, 0], [-0.79, 0, 1.95]]}, {"site": "O1", "mean": -1.9, "tensor": [[-1.92, 0, 0.85], [0, -1.73, 0], [0.62, 0, -2.05]]}, {"site": "O2", "mean": -2.26, "tensor": [[-2.68, 0, 0.4], [0, -1.72, 0], [0.22, 0, -2.37]]}, {"site": "O3", "mean": -2.13, "tensor": [[-1.59, -0.47, -0.26], [-0.67, -2.83, 0.18], [-0.11, 0.05, -1.95]]}]}, "ground_state": {"method": "r²SCAN", "program": "dft", "energy_above_hull_meV_per_atom": 0, "magnetic_order": "none"}, "notes_on_the_results": {"notes": ["Those differ slightly, which adds to the error of any difference between the runs, and can by itself fail a check.", "The field's k-mesh was a little too coarse. So HSE06's response is corrected by two thirds of the change that r²SCAN shows from that mesh to a converged one, since HSE06's electronic permittivity changed by about that share in our tests. Uncorrected, the mean electronic permittivity is 3.75."]}, "run_times": {"this_property": ["HSE06 single point (28 atoms, 8 k-points): 13 s on 16 vCPUs (AMD EPYC).", "HSE06 DFPT permittivity and Born charges with their ground state (28 atoms, 8 k-points): 9.8 min on 16 vCPUs (AMD EPYC).", "r²SCAN DFPT permittivity and Born charges with their ground state (28 atoms, 8 k-points): 48 s on 16 vCPUs (AMD EPYC).", "r²SCAN DFPT permittivity and Born charges with their ground state (28 atoms, 36 k-points, further k-points of its own for the field's response): 15 s on 16 vCPUs (AMD EPYC).", "Together these used 2.9 vCPU-hours."]}}